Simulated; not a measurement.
{"formula": "NaCl", "space_group": "Fm-3m", "property": "the cohesive energy, and the share of it that comes from correlation", "method": {"name": "AFQMC on cohesion, starting from the crystal as relaxed in r²SCAN", "program": "Our DFT code; VASP 6.6.1", "as_run": ["Our DFT code calculated the energy by auxiliary-field quantum Monte Carlo (AFQMC) for the structure that r²SCAN relaxed, in a supercell of 8 atoms at one k-point, with a basis made from PBEsol's orbitals. VASP carried it to the infinite crystal by the random-phase approximation (RPA) on Hartree–Fock orbitals."], "by_quantity": ["cohesive energy: AFQMC"], "in_general": "Auxiliary-field quantum Monte Carlo (AFQMC), without a constraint, in a supercell of up to 168 electrons, carried to the infinite crystal by Hartree–Fock and the random-phase approximation (RPA). It leaves out vibrations and spin–orbit coupling. Our DFT code does the random walk, with harder atomic datasets than a ground state's, at their own cutoff. VASP gives Hartree–Fock and the RPA. Our own scripts choose the supercells, extrapolate in the basis and the k-mesh, and add the parts.", "caveats": ["The error is judged from tests against measurements, the walk's noise and the supercell's shape."]}, "notes": ["Our DFT code calculated the energy by auxiliary-field quantum Monte Carlo (AFQMC) for the structure that r²SCAN relaxed, in a supercell of 8 atoms at one k-point, with a basis made from PBEsol's orbitals. VASP carried it to the infinite crystal by the random-phase approximation (RPA) on Hartree–Fock orbitals.", "The error is judged from tests against measurements, the walk's noise and the supercell's shape. Much of it cancels between two forms of one formula, whose corrections have differed by about 0.02 eV per atom in our runs. The walk had 182 orbitals, and was carried to a complete basis by walking with more for each electron in a cell of 2 atoms."], "caution": "Some of these results are doubtful; see the notes after them.", "values": {"cohesive_energy_by_AFQMC_in_eV_per_atom": 3.38, "correction_by_AFQMC_to_the_cohesive_energy_in_eV_per_atom": 0.1, "share_of_the_cohesive_energy_that_comes_from_correlation_in_%": 24}, "structure": {"cell": {"a": 5.606}, "sites": [["Na", "4a", 0, 0, 0], ["Cl", "4b", 0.5, 0.5, 0.5]], "relaxed_in": "r²SCAN", "starting_structure": "a measured one from the Crystallography Open Database"}, "notes_on_the_results": {"notes": ["Cohesive energy by AFQMC: 3.38 ± 0.06 eV per atom, from free atoms that are calculated in the same way, without zero-point motion.", "r²SCAN itself gives 3.28 eV per atom, so the correction by AFQMC is 0.10 ± 0.06.", "That correction is under twice its error, so it doesn't quite settle whether the two methods disagree.", "On the same structure, Hartree–Fock gives 2.55 eV per atom, and with the RPA's correlation on its orbitals it gives 3.21. The walk adds 0.17 to that, since the RPA overstates the free atoms' correlation more than the crystal's. So correlation gives 24 ± 1% of the cohesive energy."], "on_the_method": {"uncertainty_of_the_calculation": {"cohesive energy": "0.06 eV per atom"}}}, "run_times": {"this_calculation": ["Our DFT code, PBEsol ground state (2 atoms, 80 k-points): 1 s on 4 vCPUs (Intel Xeon).", "Our DFT code, free-projection AFQMC energy with its PBEsol orbitals (8 atoms, 1 k-point, 56 correlated electrons, 182 orbitals, statistical error of 0.8 meV per atom): 7.3 min on 32 vCPUs (Intel Xeon).", "Our DFT code, free-projection AFQMC energy with its PBEsol orbitals, 3 runs (2 atoms, 1 k-point, 14 correlated electrons): from 10 s (46 orbitals, statistical error of 0.9 meV per atom) to 2.6 min (161 orbitals, statistical error of 1.5 meV per atom) on 16 vCPUs (Intel Xeon), summing to 3.5 min."]}}